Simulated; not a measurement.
{"formula": "Ti2O3", "space_group": "P-1", "property": "band gap", "method": {"name": "HSE06, without phonons or spin–orbit coupling", "program": "dft", "known_error": "In our tests on seven magnetic oxides of Ti or V, HSE06's gap was 0.9 to 2.2 eV wider than the measured one."}, "notes": ["Whether the gap is direct is judged in the zone of the magnetic cell, which is twice as large as the crystal's primitive cell and folds its bands.", "HSE06 can hold up moments and open a false gap in a compound that is really a metal, as many with one d electron or a mixed valence are.", "The remaining notes are on the crystal's structure and ground state.", "A real form can lie above another if it is made at high pressure or temperature. DFT can also misrank two forms, as r²SCAN puts rutile above anatase, and hcp Co above bcc.", "A non-collinear magnetic order, of which none was calculated, may be lower.", "r²SCAN+U can choose the wrong magnetic order, or give one to a crystal that really has none.", "A U can give moments to a compound with one d electron that really has none, as it does the metal SrVO₃, and VO₂, whose ions really pair.", "With a U, an order of the d orbitals can distort a crystal far more than it really does."], "values": {"band_gap_eV": 1.69, "gap_type": "indirect", "least_direct_gap_eV": 1.73, "sizes_of_the_largest_moments_within_atomic_spheres_μB": {"Ti": 0.65}}, "measured": ["The measured band gap is about 0.1 eV, at room temperature, by electrical and optical measurements, taken here to be of the form with space group R-3c (quoted by Li et al., Nature Communications, 2019).", "A measured gap includes the effects of vibrations and of spin–orbit coupling, which usually narrow it, and an optical one is lower again by the exciton's binding. Where the gap is indirect, a value that isn't said to be direct or indirect may be the lowest direct gap.", "Measured on Ti2O3 (corundum, R-3c): band gap 0.1 eV (earlier experiment).", "Measured on Ti2O3 (corundum, R-3c): band gap 0.2 eV (298 K).", "Measured on Ti2O3 (corundum, R-3c): band gap 0.1 eV (approximate, low-temperature insulating phase)."], "structure": {"cell": {"a": 5.15, "b": 5.218, "c": 5.5, "alpha": 118.08, "beta": 90.31, "gamma": 119.2}, "sites": [["Ti", "2i", 0.1432, 0.2901, 0.4471], ["Ti", "2i", 0.3527, 0.7088, 0.056], ["O", "2i", 0.0566, 0.7962, 0.2407], ["O", "2i", 0.2419, 0.8115, 0.7491], ["O", "2i", 0.4601, 0.5027, 0.2542]], "relaxed_in": "r²SCAN+U (U = 1.4 eV on Ti)", "starting_structure": "a measured one from the Crystallography Open Database"}, "ground_state": {"method": "r²SCAN+U", "program": "dft", "energy_above_hull_meV_per_atom": 11, "band_gap_eV": 0.86, "magnetic_order": "antiferromagnetic"}, "notes_on_the_results": {"notes": ["The remaining notes are on the crystal's structure and ground state.", "The crystal's structure is within 0.1 Å of space group C2/c.", "The crystal's relaxation began in space group R-3c with 10 atoms in the primitive cell, and didn't keep that symmetry.", "The crystal lies 11 meV per atom above another structure of this formula, one from OQMD in space group Immm."]}, "run_times": {"this_property": ["HSE06 single point with band energies (20 atoms, 32 k-points, bands at 3 k-points, spin-polarised): 6.6 min on 16 vCPUs (AMD EPYC)."]}}